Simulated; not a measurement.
{"formula": "ZnAlON", "space_group": "Pmc2_1", "property": "Bader charges", "method": {"name": "r²SCAN, with Bader's analysis of the density", "program": "our DFT code", "known_error": "In our tests on over 100 crystals, our DFT code's and VASP's mean charges of an element differed by 0.01 e in the median, and by about 0.3 e at most, in perchlorates, where our DFT code's match a calculation with all the electrons."}, "notes": ["A Bader charge is not an oxidation state: in a salt it's usually smaller, and in an alloy it also counts how the atoms share the space.", "Our own script averages the atoms' charges, and gives any maximum of the density on a bond between two like atoms of a non-metal or metalloid to those atoms.", "The remaining notes are on the crystal's structure and ground state.", "The gap of an oxide of Zn, Cd, In or tetravalent Sn in r²SCAN is often half the real one."], "structure": {"cell": {"a": 3.161, "b": 5.446, "c": 5.157}, "sites": [["Zn", "2a", 0, 0.1806, 0], ["Al", "2b", 0.5, 0.3437, 0.4848], ["O", "2a", 0, 0.1888, 0.5871], ["N", "2b", 0.5, 0.347, 0.1282]], "relaxed_in": "r²SCAN", "starting_structure": "a calculated one from the Open Quantum Materials Database"}, "values": {"mean_charges_e": {"Zn": 1.16, "Al": 2.51, "O": -1.6, "N": -2.07}, "mean_basin_volumes_Å3": {"Zn": 10.6, "Al": 3.8, "O": 14.3, "N": 15.6}}, "ground_state": {"method": "r²SCAN", "program": "our DFT code", "energy_above_hull_meV_per_atom": 59, "magnetic_order": "none"}, "notes_on_the_results": {"notes": ["The remaining notes are on the crystal's structure and ground state.", "The crystal lies 59 meV per atom above another structure of this formula, one from OQMD in space group Pmc2_1 too but with its atoms arranged differently."]}, "run_times": {"this_property": ["Our DFT code, r²SCAN single point with Bader charges (8 atoms, 400 k-points): 14 s on 4 vCPUs (AMD EPYC)."]}}